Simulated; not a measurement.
{"series": "A free film of polar orthorhombic (Pca2₁) HfO2 with (010) faces, 2 layers of cations thick, bare", "what_changes": "the strain", "about": "These values are gathered from the members' own records, and the series may have further members that aren't given here. A pair of members is compared in the methods that have both. The methods disagree on it if two put it in opposite orders, each by more than any stated margin, and it's otherwise too close to tell if one is within that margin. Signs are counted likewise. A percentage is null where the mean size is within the margin. Agreement between methods doesn't show that they're right.", "quantities": [{"quantity": "the film's energy over the compound's usual crystal, in meV per cation", "methods_and_checks": ["Single points, in VASP unless another code is named, on r²SCAN+rVV10 structures that the learned potential PET-MAD searched, at 0 K with static nuclei. One-shot HSE06 is HSE06's energy and levels on r²SCAN+rVV10's orbitals, without self-consistency. r²SCAN+rVV10's bare surface energies, as means over Wulff shapes, against 17 measured on oxides, nearly all by calorimetry on powders: 28% off on average (our mark is 25%), and 7 are too large in size; the changes between them are 79% off (mark 50%), and 37 of 49 go the right way. This missed our marks. The measurements disagree too: monoclinic ZrO2 has 3.45 J/m² by its heat of solution (Radha et al., 2009), and 1.93 by that of adsorbing water (Drazin and Castro, 2015). r²SCAN+rVV10's shifts of the outer atoms, against 18 from diffraction on TiO2, Al2O3, MgO and ZnO: 64% off on average (our mark is 40%), and 12 are too large in size; 16 of 18 have the right sign. This missed our marks. A search with twice the effort, from another seed, found a lower form, by over 0.02 J/m², in 0 of 40 bare films that keep their phase. The largest gain was 0.00 J/m², or 0% of their mean surface energy. The records give the forms so found, but a film with no such start may have missed as much."], "members": [{"member": "at its crystal's own lattice", "note": "A film that we count as having left this phase is 0.49 J/m² lower in r²SCAN+rVV10. Any faces with which it leaves its phase are passed over, so its faces needn't be those that it has at other thicknesses. It's so thin that its middle lacks one of the crystal's sorts of anion, so our marks don't show whether it keeps the crystal's polarisation, and no shift is given.", "r²SCAN+rVV10": 1845.1, "r²SCAN": 1667.8, "PBEsol": 1533.0, "LDA": 1697.9, "one-shot HSE06": 1549.8, "HSE06": 1545.4}, {"member": "with its lattice free", "note": "It has left its phase, as it was cut.", "r²SCAN+rVV10": 933.7, "r²SCAN": 753.2, "PBEsol": 704.8, "LDA": 891.5, "one-shot HSE06": 624.3, "HSE06": 623.6}], "agreement": {"margin": 8.0, "all methods": {"on_each_member's_sign": {"agree": 2, "disagree": 0}, "on_each_pair's_order": {"agree": 1, "disagree": 0}}, "r²SCAN against r²SCAN+rVV10": {"on_each_member's_sign": {"agree": 2, "disagree": 0}, "on_each_pair's_order": {"agree": 1, "disagree": 0}, "mean_difference": -179.0, "mean_absolute_difference_as_percent_of_the_mean_size": 12.9, "mean_absolute_difference_in_changes_between_members_as_percent_of_their_mean_size": 0.4}, "PBEsol against r²SCAN+rVV10": {"on_each_member's_sign": {"agree": 2, "disagree": 0}, "on_each_pair's_order": {"agree": 1, "disagree": 0}, "mean_difference": -270.0, "mean_absolute_difference_as_percent_of_the_mean_size": 19.5, "mean_absolute_difference_in_changes_between_members_as_percent_of_their_mean_size": 9.1}, "LDA against r²SCAN+rVV10": {"on_each_member's_sign": {"agree": 2, "disagree": 0}, "on_each_pair's_order": {"agree": 1, "disagree": 0}, "mean_difference": -94.7, "mean_absolute_difference_as_percent_of_the_mean_size": 6.8, "mean_absolute_difference_in_changes_between_members_as_percent_of_their_mean_size": 11.5}, "one-shot HSE06 against r²SCAN+rVV10": {"on_each_member's_sign": {"agree": 2, "disagree": 0}, "on_each_pair's_order": {"agree": 1, "disagree": 0}, "mean_difference": -302.0, "mean_absolute_difference_as_percent_of_the_mean_size": 21.8, "mean_absolute_difference_in_changes_between_members_as_percent_of_their_mean_size": 1.5}, "HSE06 against r²SCAN+rVV10": {"on_each_member's_sign": {"agree": 2, "disagree": 0}, "on_each_pair's_order": {"agree": 1, "disagree": 0}, "mean_difference": -305.0, "mean_absolute_difference_as_percent_of_the_mean_size": 21.9, "mean_absolute_difference_in_changes_between_members_as_percent_of_their_mean_size": 1.1}}}, {"quantity": "the film's gap, in eV", "methods_and_checks": ["Single points, in VASP unless another code is named, on r²SCAN+rVV10 structures that the learned potential PET-MAD searched, at 0 K with static nuclei. One-shot HSE06 is HSE06's energy and levels on r²SCAN+rVV10's orbitals, without self-consistency. The crystals' ionisation energies in HSE06, one-shot or self-consistent, against 9 from photoemission on oxides and GaN: 7% off on average (our mark is 10%), and 3 are too large in size; the changes between them are 71% off (mark 50%), and 24 of 27 go the right way. This missed our marks. A search with twice the effort, from another seed, found a lower form, by over 0.02 J/m², in 0 of 40 bare films that keep their phase. The largest gain was 0.00 J/m², or 0% of their mean surface energy. The records give the forms so found, but a film with no such start may have missed as much. One-shot gaps are wider than self-consistent ones by 10% in TiO2, 32% in CeO2, and within 5% of them in our other compounds that had both."], "members": [{"member": "at its crystal's own lattice", "note": "A film that we count as having left this phase is 0.49 J/m² lower in r²SCAN+rVV10. Any faces with which it leaves its phase are passed over, so its faces needn't be those that it has at other thicknesses. It's so thin that its middle lacks one of the crystal's sorts of anion, so our marks don't show whether it keeps the crystal's polarisation, and no shift is given.", "r²SCAN+rVV10": 4.02, "one-shot HSE06": 5.17, "HSE06": 5.07}, {"member": "with its lattice free", "note": "It has left its phase, as it was cut.", "r²SCAN+rVV10": 5.61, "one-shot HSE06": 6.91, "HSE06": 6.79}], "agreement": {"margin": 0.05, "all methods": {"on_each_member's_sign": {"agree": 2, "disagree": 0}, "on_each_pair's_order": {"agree": 1, "disagree": 0}}, "one-shot HSE06 against r²SCAN+rVV10": {"on_each_member's_sign": {"agree": 2, "disagree": 0}, "on_each_pair's_order": {"agree": 1, "disagree": 0}, "mean_difference": 1.23, "mean_absolute_difference_as_percent_of_the_mean_size": 25.4, "mean_absolute_difference_in_changes_between_members_as_percent_of_their_mean_size": 9.4}, "HSE06 against r²SCAN+rVV10": {"on_each_member's_sign": {"agree": 2, "disagree": 0}, "on_each_pair's_order": {"agree": 1, "disagree": 0}, "mean_difference": 1.12, "mean_absolute_difference_as_percent_of_the_mean_size": 23.2, "mean_absolute_difference_in_changes_between_members_as_percent_of_their_mean_size": 8.2}}}]}